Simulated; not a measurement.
{"formula": "KRhU2S4", "space_group": "Cmcm", "property": "magnetic ground state among collinear orders", "method": {"name": "r²SCAN", "program": "dft", "known_error": "On compounds of Ce, Yb and the actinides in our tests, it told rightly whether a magnet has a net moment or is an antiferromagnet in 29 of 41, and gave moments to 30 of 43 that have no magnetic order. Its competing phases and elements may have used any of our builds. Put on one zero, their energies agreed within 0.13 meV per atom in nine of ten, but about one magnetic run in fifty ended in another state."}, "notes": ["The moments are spins alone, and a site's is that within a sphere whose radius is about 0.4 of its atom's shortest bond.", "A label such as S1 counts that element's sites, in the structure's order.", "The values with spin–orbit coupling rest on a further run, with no atom moved and the spins started along c. All the others leave it out. A small change in an actinide's spin doesn't show that the coupling matters little.", "The polarisation is averaged over about 0.1 eV.", "A partly filled 5f shell has several states in r²SCAN, and a calculation can end in one that is up to 0.1 eV per atom above the lowest, with another gap and another ranking of the magnetic orders. In our tests, r²SCAN's volumes for metals with moments on uranium ran from 4% too small to 7% too large.", "The moments on uranium are the spins alone, without the orbital moment, which opposes the spin and is usually as large or larger. The real moments on uranium, and their order, may be quite different, and in many such metals they vanish.", "The fillings of the 5f orbitals in these states weren't compared, so some of the difference between them may not be a coupling of the spins.", "DFT can miss strong correlation in the 5f bands of uranium, so the real states at the Fermi level may be quite different.", "r²SCAN can give a metal moments that are too large, or that the real one lacks, and can choose the wrong order."], "caution": "Some of these results are doubtful; see the notes after them.", "values": {"magnetic_order": "ferromagnetic", "kind_of_order_is_decided_in_this_method": true, "net_moment_μB_per_formula_unit": 4.63, "magnetisation_T": 0.29, "site_moments_μB": {"Rh": -0.18, "U": 2.15, "S1": -0.06, "S2": -0.06, "S3": -0.06}, "spin_polarisation_at_fermi_level_percent": 71, "with_spin_orbit": {"sizes_of_spin_moments_μB": {"Rh": 0.13, "U": 1.99}, "net_spin_moment_μB_per_formula_unit": 4.4}, "without_it_on_the_same_k_points": {"sizes_of_spin_moments_μB": {"Rh": 0.17, "U": 2.15}, "net_spin_moment_μB_per_formula_unit": 4.64}, "list_of_orders": [{"order": "parallel spins", "energy_meV_per_magnetic_atom": 0}, {"order": "spins opposed in none of the U–U pairs at 3.90 Å, 1/3 at 4.14 Å, none at 5.08 Å and all at 5.68 Å", "energy_meV_per_magnetic_atom": 22}, {"order": "spins opposed in none of the U–U pairs at 3.90 Å, none at 4.14 Å, all at 5.08 Å and none at 5.68 Å", "energy_meV_per_magnetic_atom": 45}, {"order": "spins opposed in none of the U–U pairs at 3.90 Å, 1/3 at 4.14 Å, all at 5.08 Å and all at 5.68 Å", "energy_meV_per_magnetic_atom": 53}]}, "structure": {"cell": {"a": 3.895, "b": 13.786, "c": 13.773}, "sites": [["K", "4c", 0, 0.107, 0.25], ["Rh", "4c", 0, 0.8375, 0.25], ["U", "8f", 0, 0.3649, 0.0656], ["S", "4a", 0, 0, 0], ["S", "4c", 0, 0.4319, 0.25], ["S", "8f", 0, 0.2683, 0.61]], "relaxed_in": "r²SCAN", "starting_structure": "a calculated one from the Alexandria database"}, "ground_state": {"method": "r²SCAN", "program": "dft", "energy_above_hull_meV_per_atom": 46}, "notes_on_the_results": {"notes": ["By their coarse meshes of k-points, the list's energies can be several meV off.", "The pairs that S bridges at over 140° are U–S–U at 5.08 Å (140°) and 5.68 Å (180°), all parallel; and Rh–S–U at 5.17 Å (172°), all opposed.", "This is the lowest state found from 15 collinear starts. The list's distances and energies, per U, are from rougher runs with fewer k-points, on the structure relaxed from parallel spins. With the full k-points, and relaxed only where that promised a gain, the best other state lies 22 meV per U higher. The list leaves out further states, from +56 up."]}}